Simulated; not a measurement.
{"film": "amorphous In–Ga oxide (In:Ga = 2:1)", "defect": "an oxygen vacancy", "method": "Plane-wave PAW DFT in VASP 6.6.1, with the potentials In_d, Ga_d_GW, Zn, O and H, at 450 eV, in a periodic amorphous cell of about 72 metal atoms, made self-consistent at the one k-point (¼, ¼, ¼). Each run begins with a rough one in PBEsol, which in a charged cell gives a BRMIX warning, as it starts from neutral atoms. Every run is a single point at a structure that r²SCAN relaxed in our DFT code, in a cell that a learned potential had quenched. A defect's structure is a minimum from a search about one site. It needn't be the lowest there, nor its charge the stable one. The cell has one defect for about 100 O, and a uniform background cancels any charge. Its O are matched to the perfect film's by the least movement, which also names any vacant site, and a distance from the defect is from the nearest of that site and its H. The O K edge is the absorption of X-rays by one O's 1s electron, in the dipole approximation, as the mean of three polarisations. The cell is made self-consistent, without spin, with a whole 1s electron or half of one taken from that O and from the cell, in the meta-GGA r²SCAN or LAK. With that density held, the empty levels are found at four special k-points. A line's energy is its level, plus the cost in total energy of the whole hole in the same functional, plus one constant for each method, which puts crystalline ZnO's highest peak at 537.6 eV, the median of seven published spectra, which span 1.1 eV. Lines are Gaussians, 1 eV wide at half height, and there are no vibrations or excitations of a second electron. Everything is for 528 to 548 eV. The edge is where the cross-section first reaches 0.25 Mb, the mean energy is weighted by it, and a peak is a maximum that stands out by 3% of the highest. An initial-state shift is the depth of r²SCAN's 1s level with no hole, less the mean in the perfect cell. For that, the levels of the half of the atoms that lie furthest from the defect are aligned with the perfect cell's. The O is the hydroxyl's, or at a vacancy the one within 4 Å whose level the vacancy changes most, up or down. It's compared with the O at the same site of the perfect film. A film's spectrum would be the mean over all its O. In, Ga and Zn count as bonded to O within 2.65, 2.35 and 2.5 Å, and to H within 2.45, 2.2 and 2.25, and H to O within 1.3.", "film's_making": "The film is modelled by 8 cubic, periodic and stoichiometric cells of 180 atoms, with no surface and no hydrogen of their own. A learned potential cooled each from a melt, at 10 K/ps from 1,900 to 700 K, at no pressure. r²SCAN relaxed the cells to zero pressure, though a cube keeps a shear stress of about 1 GPa, and aged them: it put a vacancy (neutral, and +2) or a proton at each O, or a hydride beside each metal atom, relaxed, undid that and relaxed again, and kept any form that was over 0.04 eV lower with no O–O or metal–metal bond. A wider search can still find lower ones. A sputtered or ALD film isn't made so, and its structure may differ.", "known_errors": "At three sites in r²SCAN with a whole hole, a 3×3×3 mesh in place of the four k-points changed the cross-section by 1% on average, and moved the edge and peaks by at most 0.1 eV, though a faint peak can come or go. No larger cell was tried, and no second code has repeated a spectrum.", "lab_check": "Six measured peaks of crystalline β-Ga₂O₃, In₂O₃ and Mg(OH)₂ were compared with our nearest ones. On the scale that we had fixed beforehand, from the highest peaks of ZnO and MgO, r²SCAN's with a whole hole were 1.0 eV off on average, or 30% of the peaks' spacing, which misses our bar of 15%. That matched different peaks of MgO, so after seeing the spectra we set the scale here on ZnO alone. On it the miss is 0.5 eV (15%) with a whole hole in either functional, which is no fresh test. Half a hole does as well on the oxides, but gives no separate first peak in the hydroxide. The heights weren't checked, and we found no measured spectrum of a film like these or of a defect.", "series": "O K edges: oxygen vacancies in amorphous In–Ga oxide (In:Ga = 2:1)", "cell": {"name": "cell 4, site 86", "atoms_with_no_defect": "In48 Ga24 O108", "side_Å": 13.19, "film's_density_g/cm³": 6.44}, "charge": "0", "metals_about_the_vacant_site_in_the_perfect_film": "In2Ga2", "atoms_within_4_Å_of_the_defect_or_described_below,_by_their_numbers_in_this_cell,_xyz_in_Å": "the vacant site: 0.00 0.00 0.00; Ga 66: -0.24 1.53 -0.08; In 45: -1.04 -1.13 1.37; Ga 57: -0.90 -0.88 -1.82; O 126: -0.30 -2.20 -0.69; In 11: 1.91 -1.41 -0.01; O 94: 0.75 -0.40 -2.58; O 79: -2.53 -0.37 -1.15; O 83: 1.01 -2.02 1.76; O 177: 0.72 2.54 1.23; O 125: 1.18 2.30 -1.42; O 142: -1.50 2.19 -1.50; O 175: -0.22 -0.01 3.07; O 154: -1.92 2.22 1.31; O 76: 3.01 -0.03 -1.17; O 127: 2.74 0.06 1.84; Ga 64: 2.02 1.03 -2.48; Ga 54: 1.54 -0.63 3.09; O 81: -3.11 -0.72 1.77; In 41: 2.80 2.13 1.54", "about_this_form": ["This form is a minimum in r²SCAN, but not in HSE06. Relaxing it in HSE06 in our DFT code led to another structure, with a move of 0.6 Å. All values here, HSE06's included, are at r²SCAN's structure.", "In r²SCAN this form's highest filled level lies 0.3 to 0.7 eV under the conduction edge. "], "O": "atom 126", "is": "the most changed O within 4 Å", "neighbours_(and_how_many_O_each_metal_has)": "Ga at 1.84 Å (4 O), In at 2.19 Å (5 O), In at 2.44 Å (5 O), In at 2.44 Å (6 O)", "from_the_defect_Å": 2.33, "in_the_perfect_film": "Ga at 1.84 Å (5 O), In at 2.10 Å (5 O), In at 2.52 Å (7 O), In at 2.57 Å (6 O)", "moved_from_there_Å": 0.17, "initial-state_shift_in_r²SCAN_eV": 0.27, "of_which_the_change_from_the_perfect_film_eV": 0.61, "absorption_in_the_perfect_film": {"cross-section_in_Mb_at_every_0.5_eV_from_528_eV": {"r²SCAN, whole hole": "0.00 0.00 0.00 0.00 0.01 0.04 0.12 0.29 0.58 0.93 1.08 0.88 0.63 0.48 0.47 0.50 0.54 0.65 0.79 0.88 0.82 0.71 0.63 0.57 0.49 0.44 0.47 0.52 0.51 0.45 0.39 0.34 0.33 0.35 0.37 0.37 0.35 0.35 0.38 0.41 0.41", "r²SCAN, half a hole": "0.00 0.00 0.00 0.01 0.03 0.08 0.16 0.31 0.55 0.90 1.14 0.98 0.72 0.62 0.60 0.59 0.61 0.66 0.82 0.99 0.99 0.90 0.83 0.69 0.57 0.56 0.64 0.68 0.65 0.56 0.46 0.41 0.41 0.42 0.42 0.41 0.40 0.42 0.44 0.45 0.45", "LAK, whole hole": "0.00 0.00 0.00 0.00 0.01 0.05 0.13 0.30 0.60 0.94 1.06 0.85 0.60 0.48 0.48 0.48 0.50 0.61 0.75 0.86 0.79 0.68 0.61 0.55 0.48 0.43 0.45 0.51 0.51 0.46 0.40 0.34 0.33 0.35 0.37 0.36 0.34 0.34 0.37 0.39 0.39"}, "peaks_in_eV_(and_Mb)": {"r²SCAN, whole hole": "532.9 (1.08), 537.5 (0.89), 541.6 (0.53)", "r²SCAN, half a hole": "533.0 (1.14), 537.7 (1.01), 541.5 (0.68)", "LAK, whole hole": "532.9 (1.06), 537.5 (0.86), 541.7 (0.52), 545.2 (0.37)"}, "edge_eV": {"r²SCAN, whole hole": 531.42, "r²SCAN, half a hole": 531.33, "LAK, whole hole": 531.39}, "mean_energy_eV": {"r²SCAN, whole hole": 538.48, "r²SCAN, half a hole": 538.62, "LAK, whole hole": 538.46}}, "absorption_with_the_defect": {"cross-section_in_Mb_at_every_0.5_eV_from_528_eV": {"r²SCAN, whole hole": "0.00 0.00 0.00 0.00 0.01 0.06 0.20 0.47 0.81 0.93 0.91 0.80 0.68 0.61 0.52 0.49 0.49 0.53 0.70 0.86 0.82 0.68 0.58 0.53 0.52 0.47 0.44 0.46 0.44 0.39 0.39 0.38 0.35 0.36 0.40 0.41 0.38 0.35 0.35 0.36 0.36", "r²SCAN, half a hole": "0.00 0.00 0.00 0.01 0.05 0.13 0.28 0.58 0.81 0.93 1.00 0.95 0.86 0.75 0.64 0.58 0.53 0.59 0.81 1.02 0.98 0.83 0.74 0.68 0.61 0.56 0.57 0.56 0.52 0.49 0.47 0.44 0.43 0.44 0.46 0.45 0.42 0.41 0.40 0.39 0.40", "LAK, whole hole": "0.00 0.00 0.00 0.00 0.01 0.08 0.22 0.50 0.82 0.90 0.86 0.76 0.67 0.61 0.52 0.48 0.46 0.51 0.67 0.82 0.78 0.64 0.55 0.52 0.50 0.46 0.43 0.44 0.42 0.39 0.38 0.38 0.36 0.37 0.40 0.41 0.37 0.34 0.34 0.34 0.34"}, "peaks_in_eV_(and_Mb)": {"r²SCAN, whole hole": "532.6 (0.93), 537.6 (0.88), 545.4 (0.41)", "r²SCAN, half a hole": "533.0 (1.00), 537.6 (1.03), 545.2 (0.46)", "LAK, whole hole": "532.4 (0.90), 537.6 (0.83), 545.3 (0.41)"}, "edge_eV": {"r²SCAN, whole hole": 531.12, "r²SCAN, half a hole": 530.92, "LAK, whole hole": 531.08}, "mean_energy_eV": {"r²SCAN, whole hole": 538.3, "r²SCAN, half a hole": 538.32, "LAK, whole hole": 538.29}}, "change_from_the_perfect_film_eV": {"edge": {"r²SCAN, whole hole": -0.29, "r²SCAN, half a hole": -0.41, "LAK, whole hole": -0.31}, "mean energy": {"r²SCAN, whole hole": -0.18, "r²SCAN, half a hole": -0.3, "LAK, whole hole": -0.17}}, "run_times": ["r²SCAN ground state, with core levels and field gradients, in VASP, 2 runs (179 to 180 atoms): 614 to 1,107 s each on 16 vCPUs (AMD EPYC).", "r²SCAN single point with a core hole, and its absorption at that density, in VASP, 2 runs (179 to 180 atoms): 2,453 to 3,005 s each on 16 vCPUs (AMD EPYC, Intel Xeon).", "r²SCAN single point with half a core hole, and its absorption at that density, in VASP, 2 runs (179 to 180 atoms): 2,508 to 2,540 s each on 16 vCPUs (AMD EPYC).", "LAK single point with a core hole, and its absorption at that density, in VASP, 2 runs (179 to 180 atoms): 2,019 to 2,653 s each on 16 vCPUs (AMD EPYC, Intel Xeon).", "LAK ground state, with core levels and field gradients, in VASP, 2 runs (179 to 180 atoms): 707 to 1,174 s each on 16 vCPUs (AMD EPYC, Intel Xeon)."]}